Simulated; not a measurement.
{"formula": "ZnCo2O4", "space_group": "Fd-3m", "property": "the electronic and static permittivities, Born charges and optical vibrations at Γ", "method": {"name": "the dielectric response, starting from the crystal as relaxed in B3LYP", "program": "our DFT code", "run_in": "B3LYP", "as_run": ["Our DFT code calculated the response to a field and the vibrations at Γ by perturbation theory in B3LYP, for the relaxed crystal. The force constants come from a coarser k-mesh than usual, and are corrected by the change that r²SCAN shows between the two."], "by_quantity": ["birefringence: B3LYP, of the electrons alone, at long wavelengths; in size", "refractive index: B3LYP, of the electrons alone, at long wavelengths"], "in_general": "Perturbation theory gives the electronic permittivity and, except in most magnets, the Born charges. Where it can't take the ground state's functional, another stands in. Harmonic vibrations give the ions' part. Against measurements, r²SCAN's electronic permittivity was typically 5% off (HSE06's 2%), at worst 31% high or 66% low, and the top frequency 3%. Across 120 crystals, r²SCAN's static permittivity was typically 4% off below 20, and 21% above. Our DFT code gives the electrons' response and force constants. A repeat uses VASP. Our own scripts take slopes where runs give only forces or Berry phases, impose symmetry and sum rules, find the modes, and apply Gonze and Lee's formulas."}, "notes": ["Our DFT code calculated the response to a field and the vibrations at Γ by perturbation theory in B3LYP, for the relaxed crystal. The force constants come from a coarser k-mesh than usual, and are corrected by the change that r²SCAN shows between the two."], "values": {"electronic_permittivity": 5.43, "static_permittivity": 8.8, "refractive_index": 2.33, "birefringence": 0, "lowest_optical_vibration_at_Γ_in_cm⁻¹": 187, "highest_vibration_at_Γ_without_the_longitudinal_shift_in_cm⁻¹": 726, "highest_vibration_at_Γ_with_the_longitudinal_shift_in_cm⁻¹": 726}, "structure": {"origin_choice": 2, "cell": {"a": 8.137}, "sites": [["Zn", "8a", 0.125, 0.125, 0.125], ["Co", "16d", 0.5, 0.5, 0.5], ["O", "32e", 0.2645, 0.2645, 0.2645]], "relaxed_in": "B3LYP", "starting_structure": "a calculated one from the Materials Project"}, "notes_on_the_results": {"notes": ["Electronic permittivity ε∞, with the ions held: 5.43. Well below the gap and above the vibrations, the mean gives a refractive index of 2.330.", "Born charges in e, as means over directions: Zn +2.31, Co +2.47 (principal values +1.75, +1.75 and +3.89), O −1.81.", "Static permittivity, with the ions free and the cell held: 8.76. Of the 3.33 that the ions add to the mean, 1.76 comes from the vibration at 562 cm⁻¹ (kinetic energy 73% O and 27% Co), 0.82 from that at 203 cm⁻¹ (65% Zn and 26% Co) and 0.46 from that at 661 cm⁻¹ (83% O and 16% Co). The polar vibrations' mean frequency, weighted by what each adds and taken over inverse squares, is 342 cm⁻¹.", "Optical vibrations at Γ, without the longitudinal shift, in cm⁻¹: 187 (×3), 203* (×3), 253 (×3), 370 (×2), 393* (×3), 469 (×3), 481, 506 (×2), 521 (×3), 530 (×2), 531 (×3), 562* (×3), 635 (×3), 661* (×3), 698, 726. Those marked * are infrared-active. The lowest one's kinetic energy is 95% Zn, and the highest one's 100% O. With the field that a long polar wave brings, the polar vibrations reach 720 cm⁻¹ at most, so the highest frequency is still the 726 of one that isn't polar."]}, "run_times": {"this_calculation": ["Our DFT code, B3LYP DFPT Γ-point phonons with their ground state (14 atoms, 4×4×4 k-mesh): 5.4 min on 16 vCPUs (AMD EPYC).", "Our DFT code, r²SCAN DFPT Γ-point phonons with their ground state (14 atoms, 4×4×4 k-mesh): 28 s on 4 vCPUs (AMD EPYC).", "Our DFT code, r²SCAN DFPT Γ-point phonons with their ground state (14 atoms, 5×5×5 k-mesh): 38 s on 16 vCPUs (AMD EPYC).", "Our DFT code, B3LYP single point (14 atoms, 3×3×3 k-mesh): 14 s on 16 vCPUs (Intel Xeon).", "Our DFT code, B3LYP DFPT permittivity and Born charges with their ground state (14 atoms, 3×3×3 k-mesh): 24 s on 16 vCPUs (AMD EPYC).", "Together these used 1.8 vCPU-hours."]}}